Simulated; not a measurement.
{"step": "C2* → 2 C*", "face": "Mo(110)", "about": "Part of a network of reactions for the thermal atomic layer deposition of Mo on itself. The slab was cut from the crystal at rev-vdW-DF2's lattice (a = 3.149 Å), and is 6.7 Å thick, with its lowest 50% of atoms held. In rev-vdW-DF2's tests of this slab with Cl, CO and an adatom, a finer k-mesh than the energies' moved an energy of adsorption by up to 0.03 eV (1.5%), a wider cell (where the site was the same) by 0.02 eV (0.8%), and more held layers by 0.02 eV (0.9%), where the percentages are of those energies' mean size. ", "method": "Plane-wave PAW DFT in our DFT code. rev-vdW-DF2 made the structures and vibrations, from starts that learned potentials proposed, and r²SCAN+rVV10, optB88-vdW and RPBE are single points on those structures. optB88-vdW is close kin to rev-vdW-DF2, so their agreement shows little, and RPBE has no dispersion, so it binds large fragments too weakly. A star marks what is adsorbed. Each fragment is alone in its cell on a clean face, where a film that grows is crowded and rough. Energies are electronic, with no zero-point energy unless they say so. The slab is Mo64, with its lowest 32 atoms held, in a cell of 1.12 nm² by 20 Å, with a dipole correction. Its k-mesh is 2×2 shifted for structures and 3×3 for energies, which are extrapolated from a Gaussian smearing of 0.2 eV. Each energy had a search for lower electronic states. rev-vdW-DF2's also tested for a magnet, and the other methods have spin only where it found one. Wavenumbers are with the slab held still, so by the reduced mass the stretch of a bond to one of its atoms is too low, by up to about half where that atom is much the lighter. Reactants and products are each at their lowest found, and apart, from runs that aren't among those timed here. Atoms count as bonded within 1.22 times the sum of their covalent radii plus 0.1 Å, and hollows of different stacking aren't told apart.", "search": "The learned potential PET-MAD began 18 scans and 40 guesses with the bonds half made, and refined the lowest, which it also tried at 24 other places. Another learned potential climbed from 32 copies of the lowest tops. DFT tried 1 of the lowest paths, and a lower one may exist. Moves between sites and conformers are taken to be faster than the step. One calculator jumped between all these structures, which is the likely cause of any warning on its trajectory's energy.", "known_errors": ["Against 15 barriers of small molecules on Ru, Rh, Ir and NiAl, derived from measurements (three are those of functionals that match molecular beams, one of them RPBE), the mean absolute error was 0.41 eV (46% of the mean size) in rev-vdW-DF2, 0.50 (55%) in r²SCAN+rVV10, 0.35 (39%) in optB88-vdW and 0.16 (18%) in RPBE. On average rev-vdW-DF2 put the 7 from the gas 0.56 eV (77%) too low, the 5 splittings on the surface 0.29 eV (31%) too low and the 3 recombinations 0.28 eV (22%) too high. In rev-vdW-DF2, 29 differences between them of over 0.2 eV (0.87 on average) were 58% off, and 86% had the right sign. So rev-vdW-DF2 missed our pass mark (0.2 eV and 25%, with differences under 50% off and 85% right in sign). RPBE met it. Trends between faces are barely tested. No measured case had a halogen, a precursor or a large ligand, or was on Mo or a silicide.", "No measured case had B, Si, P, a bare cluster or a C–C scission, and the error in an energy of formation grows with each atom.", "A random 162 steps were searched again on PET-MAD alone, about three times as hard and from another seed. In rev-vdW-DF2 its top was over 0.1 eV lower (about 14% of a typical barrier) in 24, and that much higher in 11. Only 10 of the lower ones were converged saddles that lead to the products, and those were at most 0.5 eV lower.", "As a test of the program alone, VASP made r²SCAN+rVV10 single points on the same structures for 1099 steps of smaller fragments without spin. Its barriers differed from our DFT code's by a mean 0.004 eV (0.6% of their mean size), and by at most 0.03."], "outcome": "The top is a saddle that was converged on DFT's forces, with a negative curvature along its mode. DFT relaxations from its two sides gave the structures before and after it. Those could stop at 0.05 eV/Å, so either may be a shelf and no true minimum.", "top_above_the_reactants_eV": {"rev-vdW-DF2": 1.78, "r²SCAN+rVV10": 1.82, "optB88-vdW": 1.78, "RPBE": 1.74, "range": "0.08 eV, 4% of their mean size (0.04 eV without RPBE)"}, "reaction_energy_eV": {"rev-vdW-DF2": 0.13, "r²SCAN+rVV10": 0.1, "optB88-vdW": 0.21, "RPBE": 0.35, "range": "0.25 eV, 127% of their mean size (0.11 eV without RPBE)", "signs": "agree"}, "rates": {"about": "By transition-state theory, at kT/h over the highest in free energy of the top and the two sides, with no tunnelling, diffusion or count of equivalent paths. Where two fragments meet, a constant is per site, and is to be multiplied by both coverages. The adsorbate's atoms vibrate harmonically on a rigid slab, with imaginary modes and those under 50 cm⁻¹ raised to that, which understates the entropy of what is loosely bound.", "°C": [200, 300, 400], "forward": {"rev-vdW-DF2_zero_point_change_to_the_top_eV": -0.08, "rev-vdW-DF2_prefactor_over_the_top_at_300_°C_per_s": "1.2e+13", "log10_rate_constant_per_s": {"rev-vdW-DF2": [-5.2, -2.0, 0.3], "r²SCAN+rVV10": [-5.6, -2.3, 0.1], "optB88-vdW": [-5.2, -1.9, 0.4], "RPBE": [-4.7, -1.5, 0.7], "range": [0.9, 0.8, 0.6], "range_without_RPBE": [0.4, 0.4, 0.3]}}, "backward": {"rev-vdW-DF2_zero_point_change_to_the_top_eV": -0.04, "rev-vdW-DF2_prefactor_over_the_top_at_300_°C_per_s": "7.7e+12", "log10_rate_constant_per_s": {"rev-vdW-DF2": [-4.3, -1.3, 0.9], "r²SCAN+rVV10": [-5.0, -1.9, 0.4], "optB88-vdW": [-3.5, -0.6, 1.4], "RPBE": [-1.5, 1.0, 2.8], "range": [3.5, 2.9, 2.4], "range_without_RPBE": [1.5, 1.3, 1.0]}}}, "in_rev-vdW-DF2": {"apart": {"C2*": "C to 3 Mo (×2)", "C*": "C to 5 Mo"}, "along_the_path": {"before": {"eV_against_the_top_on_the_structures_mesh": -1.22, "parting_C1–C2_Å": 1.38, "bonded": "C to 3 Mo (×2)"}, "top": {"eV_against_the_top_on_the_structures_mesh": 0.0, "parting_C1–C2_Å": 2.06, "bonded": "C to 3 Mo (×2)"}, "after": {"eV_against_the_top_on_the_structures_mesh": -1.74, "parting_C1–C2_Å": 2.92, "bonded": "C to 5 Mo (×2)"}}, "at_the_top": {"bonds_to_the_slab_Å": {"C1–Mo(s)": [1.98, 2.01, 2.3], "C2–Mo(s)": [1.98, 2.01, 2.3]}, "bader_charge_e": -1.8, "bader_charges_e": {"C1": -0.9, "C2": -0.9}, "work_function_eV": {"clean": 4.84, "with_it": 5.09}, "d_band_centre_of_the_bonded_atoms_when_clean_eV": -0.21, "largest_move_of_a_slab_atom_Å": 0.12, "wavenumbers_cm-1": "411i 264 488 502 569 571", "structure_Å": "C1 0.00 0.00 1.26; C2 -0.46 2.01 1.26; Mo(s) 1.22 1.00 0.06; Mo(s) -0.67 -1.49 0.09; Mo(s) -1.67 1.01 0.05; Mo(s) 0.22 3.50 0.09"}}, "run_times": ["a search for a fragment's poses with the learned potential PET-MAD (66 atoms): 63 s on 16 vCPUs (AMD EPYC).", "a search for a step's saddles with the learned potential PET-MAD (66 atoms): 394 s on 16 vCPUs (AMD EPYC).", "rev-vdW-DF2 search for a saddle and its ends in our DFT code, with the learned potential PET-MAD choosing the steps (66 atoms): 306 s on 16 vCPUs (AMD EPYC).", "rev-vdW-DF2 relaxation of a slab in our DFT code (64 atoms): 29 s on 16 vCPUs (AMD EPYC).", "rev-vdW-DF2 single point on a slab in our DFT code, with a search for lower electronic states, 3 runs (64 to 66 atoms): 16 to 225 s each on 16 vCPUs (AMD EPYC).", "r²SCAN+rVV10 single point on a slab in our DFT code, with a search for lower electronic states, 2 runs (64 to 66 atoms): 97 to 113 s each on 16 vCPUs (AMD EPYC).", "optB88-vdW single point on a slab in our DFT code, with a search for lower electronic states, 2 runs (64 to 66 atoms): 31 to 36 s each on 16 vCPUs (AMD EPYC).", "RPBE single point on a slab in our DFT code, with a search for lower electronic states, 2 runs (64 to 66 atoms): 24 to 26 s each on 16 vCPUs (AMD EPYC).", "searches for saddles and their ends with a learned potential, and not DFT (66 atoms): 16 s on one shared H100.", "rev-vdW-DF2 force constants of an adsorbate by finite differences in our DFT code (66 atoms): 155 s on 16 vCPUs (AMD EPYC)."]}